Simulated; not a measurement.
{"formula": "Tl4Tb3YS8", "space_group": "R-3m", "property": "band gap", "method": {"name": "HSE06, without phonons or spin–orbit coupling, but for the values that name the coupling", "program": "our DFT code", "known_error": "In our tests on six semiconductors with 4f electrons in the core, HSE06's gap was narrower than the measured one, mostly an edge of absorption, by 0.35 eV on average and by up to 0.6."}, "notes": ["Whether the gap is direct is left open, since the calculated cell is nearly 4 copies of a smaller one, whose bands it folds together.", "Real 4f levels can lie within the gap, and absorb light below it.", "The remaining notes are on the crystal's structure and ground state.", "Tb is calculated as trivalent, with its 4f electrons held in the core, so their moment and levels are left out. Its PAW file is pslibrary's, regenerated with an added f projector that was set by agreement with VASP.", "The ground state's values with spin–orbit coupling are our DFT code's without it, plus the changes that VASP finds in r²SCAN, since our DFT code can't add it with our PAW files that hold 4f electrons in the core."], "caution": "The crystal's structure or ground state is in some doubt; see the notes after the results.", "values": {"band_gap_eV": 2.09, "gap_type": null, "least_direct_gap_eV": null, "band_gap_with_spin_orbit_eV": 1.97}, "structure": {"cell": {"a": 8.006, "c": 22.367}, "sites": [["Tl", "3a", 0, 0, 0], ["Tl", "9e", 0.5, 0, 0], ["Tb", "9d", 0.5, 0, 0.5], ["Y", "3b", 0, 0, 0.5], ["S", "6c", 0, 0, 0.2337], ["S", "18h", 0.1663, 0.8337, 0.5669]], "relaxed_in": "r²SCAN+rVV10", "starting_structure": "a calculated one from the Alexandria database"}, "ground_state": {"method": "r²SCAN+rVV10", "program": "our DFT code", "energy_above_hull_meV_per_atom": 0, "band_gap_eV": 1.76, "band_gap_with_spin_orbit_eV": 1.64, "magnetic_order_without_4f_moments": "none"}, "notes_on_the_results": {"notes": ["The gap with spin–orbit coupling is HSE06's, less the 0.12 eV that the coupling takes from the gap in VASP's r²SCAN on this structure. That is only an estimate, and may be too wide, since VASP's band edges weren't searched for. The coupling can't be added in our DFT code, since our PAW files with 4f electrons in the core are only scalar-relativistic.", "The remaining notes are on the crystal's structure and ground state.", "The ground state's band edges weren't searched for again with spin–orbit coupling, so its gap with that may be too wide."]}, "run_times": {"this_property": ["Our DFT code, HSE06 single point with band energies (16 atoms, 25 k-points, bands at 1 k-point): 75 s on 16 vCPUs (Intel Xeon)."]}}